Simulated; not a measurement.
{"formula": "Y6Cu5Zn", "space_group": "Cmmm", "property": "relaxed structure and formation energy", "method": {"name": "r²SCAN", "program": "dft", "known_error": "On alloys and other crystals with few anions or none in our tests, it missed measured formation enthalpies by 0.05 eV per atom and volumes by 1.5% on average. Its competing phases and elements may have used any of our builds. Put on one zero, their energies agreed within 0.13 meV per atom in nine of ten, but about one magnetic run in fifty ended in another state."}, "notes": ["A learned potential took the relaxation's first steps, and DFT finished it. No distortion of lower symmetry was looked for, except any that an order of spins or orbitals brings, so the crystal may be unstable against one.", "The hull is built from a list of measured and predicted phases of these elements, in the same method. Most of those were relaxed by a learned potential and then loosely by DFT, which in a few left the potential's cell as it was.", "In our tests the cohesive energies of 22 transition metals missed by 0.4 eV per atom on average, and a compound carries its elements' errors in proportion.", "The states at the Fermi level are averaged over about 0.1 eV.", "A label such as Y1 counts that element's sites, in the structure's order.", "The formation energy is relative to hcp Y (ferromagnetic in r²SCAN, unlike the real metal; the moments lower that metal by about 40 meV per Y atom), fcc Cu and hcp Zn.", "Our list of phases has no other structure of this formula, so none was compared."], "values": {"formation_energy_eV_per_atom": -0.247, "energy_above_hull_meV_per_atom": 19, "cohesive_energy_eV_per_atom": 4.05, "band_gap_eV": 0.0, "states_at_fermi_level_per_eV_per_atom": 0.52, "unenhanced_sommerfeld_coefficient_mJ_per_K2_per_mol_of_atoms": 1.23, "density_g_per_cm3": 6.02, "volume_Å3_per_atom": 21.06, "magnetic_order": "none", "dimensions_of_bonding": 3, "is_polar": false, "nearest_neighbours_Å": {"Y–Cu": 2.98, "Y–Zn": 3.03}, "neighbours": {"Y1": "6 Cu (2 at 2.98 and 4 at 2.99 Å), 2 Zn at 3.03 Å and 6 Y (1 at 3.41, 4 at 3.50 and 1 at 3.54 Å)", "Y2": "7 Cu at 2.98 to 3.05 Å, 1 Zn at 3.04 Å and 6 Y (2 at 3.44, 1 at 3.45 and 3 at 3.50 Å)", "Cu1": "8 Y (4 at 2.99 and 4 at 3.03 Å), 2 Zn at 3.48 Å and 4 Cu at 3.48 Å", "Cu2": "8 Y (2 at 2.98, 2 at 2.99 and 4 at 3.01 Å) and 6 Cu at 3.48 Å", "Cu3": "8 Y (2 at 2.98, 4 at 3.02 and 2 at 3.05 Å), 2 Zn at 3.43 Å and 4 Cu (2 at 3.48 and 2 at 3.58 Å)", "Zn": "8 Y (4 at 3.03 and 4 at 3.04 Å) and 6 Cu (4 at 3.43 and 2 at 3.48 Å)"}, "lowest_mixture_of_other_formulas": [{"formula": "YCu", "space_group": "Pnma", "share_of_atoms": 0.833, "formation_energy_eV_per_atom": -0.242, "structure_is_from": "the Materials Project"}, {"formula": "YZn", "space_group": "Pm-3m", "share_of_atoms": 0.167, "formation_energy_eV_per_atom": -0.385, "structure_is_from": "the Materials Project"}], "energy_above_that_mixture_meV_per_atom": 19}, "structure": {"cell": {"a": 4.922, "b": 14.76, "c": 6.956}, "sites": [["Y", "4k", 0, 0, 0.2452], ["Y", "8n", 0, 0.3314, 0.2481], ["Cu", "2b", 0.5, 0, 0], ["Cu", "4i", 0, 0.1665, 0], ["Cu", "4j", 0, 0.162, 0.5], ["Zn", "2c", 0.5, 0, 0.5]], "relaxed_in": "r²SCAN", "before_relaxation": {"source": "a calculated one from the Alexandria database", "space_group": "Cmmm", "cell": {"a": 4.959, "b": 14.86, "c": 6.975}, "sites": [["Y", "4k", 0, 0, 0.2453], ["Y", "8n", 0, 0.3315, 0.2484], ["Cu", "2b", 0.5, 0, 0], ["Cu", "4i", 0, 0.1665, 0], ["Cu", "4j", 0, 0.1626, 0.5], ["Zn", "2c", 0.5, 0, 0.5]]}}, "notes_on_the_results": {"notes": ["The relaxed crystal is itself among the listed phases, one from Alexandria.", "No lower state came from starting with parallel or opposed spins."]}, "run_times": {"relaxation_and_ground_state": ["The learned potential PET-MAD, first guess at the structure, which DFT may not use (12 atoms): 9 s on 4 vCPUs (AMD EPYC).", "r²SCAN single point, 8 runs (12 atoms): from 14 s (144 k-points, light settings) to 42 s (144 k-points, spin-polarised, light settings) on 4 vCPUs (AMD EPYC), summing to 3.7 min.", "r²SCAN single point, 4 runs (12 atoms): from 9 s to 15 s (both of those: 144 k-points, spin-polarised, light settings) on 16 vCPUs (AMD EPYC), summing to 48 s.", "r²SCAN relaxation (12 atoms, 144 k-points, 4 steps): 12 s on 16 vCPUs (AMD EPYC).", "r²SCAN single point with band energies (12 atoms, 200 k-points, bands at 190 k-points): 18 s on 16 vCPUs (AMD EPYC).", "Together these used 36 vCPU-minutes."]}}